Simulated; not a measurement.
{"formula": "Mg2IrAg", "space_group": "Fm-3m", "property": "Mössbauer parameters", "of": {"nucleus": "193Ir"}, "method": {"name": "r²SCAN", "program": "dft", "known_error": "In our tests its isomer shifts missed 7 measured ones by 0.12 mm/s on average, of a range of 2.5, but none was in an alloy."}, "notes": ["The parameters are for atoms at rest. They are calculated with harder PAW data than usual. Velocities are for the γ ray of 73 keV.", "The isomer shift is against Ir metal, from the density at the nucleus by a straight line that is fitted to the measured shifts of 7 sites. So few sites make the known error itself unsure, and five of them are complex ions, which we calculated in salts of our own choice.", "The values leave out spin–orbit coupling."], "structure": {"cell": {"a": 6.352}, "sites": [["Mg", "8c", 0.25, 0.25, 0.25], ["Ir", "4a", 0, 0, 0], ["Ag", "4b", 0.5, 0.5, 0.5]], "relaxed_in": "r²SCAN", "starting_structure": "a calculated one from the Materials Project"}, "values": {"sites": {"Ir": {"isomer_shift_mm_per_s": 0.38, "quadrupole_splitting_mm_per_s": 0}}}, "ground_state": {"method": "r²SCAN", "program": "dft", "energy_above_hull_meV_per_atom": 16, "magnetic_order": "none"}, "notes_on_the_results": {"notes": ["By Löwdin's projections, Ir's d orbitals hold 8.77 electrons. These counts move charge from anions to cations, so they compare only between sites with like neighbours, and to about 0.03 electron.", "The remaining notes are on the crystal's structure and ground state.", "The crystal lies 16 meV per atom above another structure of this formula, one from OQMD in space group P4/mmm."]}, "run_times": {"this_property": ["r²SCAN single point with electric field gradients, 2 runs (4 atoms, 800 eV cutoff): 23 s (18×18×18 k-mesh) and 45 s (25×25×25 k-mesh) on 4 vCPUs (AMD EPYC).", "r²SCAN single point (4 atoms, 15×15×15 k-mesh): 8 s on 4 vCPUs (AMD EPYC).", "Together these used 5.1 vCPU-minutes."]}}